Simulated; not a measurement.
{"material": "P6₃/mmc AuSn(10-11) on I4/m Ti₄O₅(001)", "family": "joints between two conductors", "design": {"substrate": "Ti4O5", "film": "AuSn", "fit": 1}, "method": "One abrupt interface between two stoichiometric slabs in vacuum, at 0 K, with the film strained to the substrate. Indices are on the axes of each space group's standard setting. Each crystal was relaxed beforehand in r²SCAN+rVV10 in VASP. The learned potential PET-MAD ranked its faces and endings, and with D3 chose the arrangement, and but for magnetic metals and some other magnets set the film's thinning and inner displacements and each slab's far face, which DFT holds as they are. r²SCAN+rVV10 in our DFT code (PAW, 480 eV, dipole correction) relaxed up to 6 Å on each side of the interface, and the same atoms of each slab alone, for up to three pairs of endings. The values are those of the pair with the highest work of separation less the cost of its two cuts, which is the potential's less what the bare slabs gain in DFT.", "check_against_measurements": {"summary": "The works were compared with published values for 30 pairs. The 6 pairs of solid elements, whose values rest on estimated surface energies, were 0.27 J/m² off (root mean square), but the 24 of a metal on a carbide, nitride or boride, mostly measured as liquid drops and then raised by 28% (the median by which the solid metals' calculated surface energies exceed their liquids' measured surface tensions), were 1.3 J/m² too high on average, and their differences hardly beat predicting none (1.15 against 1.26 J/m²). The work functions of 41 faces, nearly all of elements, were 0.31 eV off, and 0.11 eV too low on average. Works between other compounds, and the distance, are unchecked. About a fifth of the library was added after this comparison: most of its magnets, ordered alloys and semimetals, every crystal of over 24 atoms, and those with Pr, Nd or a noble gas.", "properties": {"work of separation": {"bar": "missed, with an error in a change of 1.18 J/m², against a bar of 0.45 and 1.44 for predicting no change", "least_change_taken_as_resolved": "1.45 J/m²"}, "contact potential": {"bar": "missed, with an error in a change of 0.41 eV, against a bar of 0.30 and 0.82 for predicting no change", "least_change_taken_as_resolved": "0.45 eV"}}}, "warnings": ["Nothing tests how far the two crystals would react in time, or whether this interface could be grown. Other faces, endings or oxygen contents can give very different values."], "substrate": {"formula": "Ti4O5", "space_group": "I4/m", "lattice_lengths_A": [6.59, 6.59, 4.143], "face": "(001)", "cells_in_the_ending": 1, "outer_planes_before_relaxing": "Ti₄O₅, Ti₄O₅ at 2.1 Å", "on_the_relaxed_bare_face": "each element's outermost atom lies at a depth of 0.0 Å for O and 0.3 Å for Ti", "bare_work_function_eV": 2.06}, "film": {"formula": "AuSn", "space_group": "P6_3/mmc", "lattice_lengths_A": [4.334, 4.334, 5.586], "face": "(10-11)", "cells_in_the_ending": 1, "outer_planes_before_relaxing": "AuSn, Sn at 0.5 Å, Au at 1.8 Å", "on_the_relaxed_bare_face": "each element's outermost atom lies at a depth of 0.0 Å for Sn and 0.4 Å for Au", "note": "The lattice lengths are the unstrained crystal's, and the bare levels the strained film's.", "bare_work_function_eV": 4.4}, "fit": "3 cells of AuSn(10-11) on 2 of Ti₄O₅(001), with [01-1-1] along [110], in 86.9 Å² and 156 atoms; the film is strained by +1.4% and −2.1% in the plane and +0.7% along its normal", "values": {"work_of_separation_J_per_m2": 1.42, "shortest_distance_across_A": 2.62, "contact_potential_eV": 2.34}, "standard_errors": {"work_of_separation_J_per_m2": 0.01, "contact_potential_eV": 0.12, "shortest_distance_across_A": 0.03}, "definitions": {"work_of_separation_J_per_m2": "The energy to part the interface into two relaxed slabs, with the film still strained.", "shortest_distance_across_A": "The shortest distance between an atom of the substrate and one of the film.", "contact_potential_eV": "The film's work function less the substrate's, on the bare faces that join.", "standard_errors": "Rough allowances for tied endings, a field in a slab, charge in r²SCAN's bands or a semimetal's gap on the k-mesh. They aren't statistical, and leave out the method's own error."}, "search": ["the learned potential PET-MAD, with D3's dispersion, relaxed 32 placings of 2 pairs of endings, and has a work of separation of 1.40 J/m² for this one", "Ti₄O₅ ends, before relaxing and in one cell of its face, in Ti₄O₅, Ti₄O₅ at 2.1 Å", "AuSn ends, before relaxing and in one cell of its face, in AuSn, Sn at 0.5 Å, Au at 1.8 Å"], "other_endings": ["in the same DFT with AuSn ending in Au, AuSn at 1.4 Å, Sn at 1.8 Å, which ranks 0.03 J/m² behind: contact potential +2.58 eV and work of separation 1.40 J/m², with a bare work function of 4.64 eV for AuSn and Au–O nearest across (its joined cell's furthest atom, of Au, moved 0.79 Å)", "another pair of endings ties with the first, in this ranking or in the potential's alone, so its values could have come first"], "bonding": "shortest distance across 2.62 Å (Au–Ti, the film's atom first); contacts within 1.17 times their covalent radii and 0.7 Å of both atoms' shortest: Au–Ti 5.8 per nm² at 2.62–2.95 Å, Sn–Ti 13.8 per nm² at 2.86–3.36 Å", "structure": {"cell_A": [[6.59, 6.59, 0.0], [-6.59, 6.59, 0.0], [0.0, 0.0, 38.4]], "symbols": "Ti Ti Ti Ti O O O O O Ti Ti Ti Ti O O O O O Ti Ti Ti Ti O O O O O Ti Ti Ti Ti O O O O O Ti Ti Ti Ti O O O O O Ti Ti Ti Ti O O O O O Ti Ti Ti Ti O O O O O Ti Ti Ti Ti O O O O O Ti Ti Ti Ti O O O O O Ti Ti Ti Ti O O O O O Ti Ti Ti Ti O O O O O Ti Ti Ti Ti O O O O O Au Sn Au Sn Au Sn Au Sn Au Sn Au Sn Au Sn Au Sn Au Sn Au Sn Au Sn Au Sn Au Sn Au Sn Au Sn Au Sn Au Sn Au Sn Au Sn Au Sn Au Sn Au Sn Au Sn Au Sn", "substrate_atoms": 108, "positions_from_the_learned_potential_A": [[-1.4, 10.6, 7.65], [1.37, 2.57, 7.65], [-2.5, 7.86, 7.67], [2.46, 5.3, 7.67], [3.28, 3.29, 7.4], [0.59, 4.48, 7.4], [-0.62, 8.69, 7.41], [4.5, 5.88, 7.41], [-4.53, 7.3, 7.4], [-4.7, 7.16, 9.49], [4.68, 6.03, 9.49], [0.77, 4.71, 9.49], [-0.79, 8.45, 9.5], [6.58, 6.58, 9.57], [-2.79, 7.95, 9.65], [2.76, 5.23, 9.66], [1.23, 2.61, 9.58], [-1.25, 10.57, 9.58], [-1.42, 10.54, 11.67], [1.41, 2.63, 11.67], [-2.56, 8.02, 11.66], [2.55, 5.15, 11.67], [-3.3, 9.88, 11.69], [0.58, 4.58, 11.61], [-0.59, 8.6, 11.61], [4.53, 5.95, 11.63], [-4.54, 7.23, 11.63], [-4.73, 7.27, 13.71], [4.75, 6.02, 13.72], [0.8, 4.74, 13.67], [-0.8, 8.48, 13.75], [-6.54, 6.55, 13.68], [-2.78, 7.92, 13.64], [2.82, 5.23, 13.67], [1.23, 2.65, 13.69], [-1.21, 10.56, 13.68], [-1.46, 10.44, 15.72], [1.41, 2.55, 15.76], [-2.52, 8.0, 15.66], [2.51, 5.28, 15.68], [3.23, 3.31, 15.74], [0.66, 4.51, 15.73], [-0.53, 8.59, 15.83], [4.54, 5.84, 15.8], [-4.5, 7.18, 15.76], [-4.6, 7.27, 17.79], [4.75, 5.87, 18.02], [0.71, 4.6, 18.41], [-0.7, 8.51, 17.93], [-6.49, 6.57, 17.81], [-2.58, 7.82, 17.66], [2.55, 5.43, 17.69], [1.24, 2.6, 17.76], [-1.19, 10.55, 17.68], [-1.4, 4.01, 7.65], [1.37, 9.17, 7.65], [4.1, 7.86, 7.67], [-4.13, 5.3, 7.67], [3.28, 9.88, 7.4], [0.59, 11.07, 7.4], [-0.62, 2.1, 7.41], [-2.09, 5.88, 7.41], [2.06, 7.3, 7.4], [1.89, 7.16, 9.49], [-1.91, 6.03, 9.49], [0.77, 11.3, 9.49], [-0.79, 1.86, 9.5], [-0.01, 6.58, 9.57], [3.8, 7.95, 9.65], [-3.83, 5.23, 9.66], [1.23, 9.2, 9.58], [-1.25, 3.98, 9.58], [-1.42, 3.95, 11.67], [1.41, 9.23, 11.67], [4.03, 8.02, 11.66], [-4.04, 5.15, 11.67], [3.29, 9.88, 11.69], [0.58, 11.17, 11.61], [-0.59, 2.01, 11.61], [-2.06, 5.95, 11.63], [2.05, 7.23, 11.63], [1.87, 7.11, 13.72], [-1.87, 5.99, 13.71], [0.81, 11.22, 13.68], [-0.75, 1.84, 13.71], [-0.01, 6.59, 13.7], [3.82, 7.92, 13.64], [-3.85, 5.33, 13.69], [1.23, 9.15, 13.71], [-1.21, 3.97, 13.69], [-1.31, 3.96, 15.75], [1.51, 9.32, 15.75], [4.13, 7.86, 15.64], [-3.99, 5.07, 15.74], [-3.15, 3.22, 15.74], [0.57, 11.18, 15.72], [-0.57, 2.0, 15.79], [-2.0, 5.89, 15.79], [2.1, 7.3, 15.78], [1.92, 7.3, 18.02], [-1.88, 5.87, 17.9], [0.82, 11.23, 17.71], [-0.66, 1.86, 18.21], [0.01, 6.56, 17.81], [4.06, 7.72, 17.64], [-3.88, 5.28, 17.75], [1.24, 9.22, 17.75], [-1.09, 3.91, 17.7], [2.0, 2.2, 31.0], [-0.46, 11.0, 30.11], [-2.1, 8.8, 29.81], [2.74, 4.4, 29.55], [0.21, 8.8, 28.24], [-2.25, 8.81, 26.88], [2.56, 4.41, 26.7], [0.75, 2.21, 26.48], [-1.72, 11.0, 25.14], [2.31, 4.41, 23.88], [0.56, 10.98, 23.5], [-1.25, 8.82, 23.43], [-3.66, 8.86, 22.1], [0.25, 11.12, 20.64], [-1.29, 8.79, 20.52], [3.25, 4.46, 20.38], [2.0, 6.59, 31.0], [-0.46, 2.21, 30.11], [4.49, 6.6, 29.81], [2.74, 8.8, 29.55], [-6.38, 6.6, 28.24], [4.34, 6.61, 26.88], [2.56, 8.81, 26.7], [0.75, 6.61, 26.48], [-1.72, 2.22, 25.14], [2.33, 8.83, 23.83], [0.56, 2.22, 23.57], [5.45, 6.59, 23.39], [2.96, 6.59, 22.29], [0.32, 2.53, 20.8], [5.21, 6.8, 20.55], [3.25, 8.74, 20.33], [2.0, 10.99, 31.0], [-0.46, 6.6, 30.11], [-2.1, 4.4, 29.81], [-3.85, 6.6, 29.55], [0.21, 4.41, 28.24], [-2.25, 4.41, 26.88], [-4.03, 6.61, 26.7], [0.75, 11.0, 26.48], [-1.72, 6.61, 25.14], [-4.22, 6.58, 23.79], [0.46, 6.58, 23.44], [-1.32, 4.38, 23.35], [-3.74, 4.34, 21.91], [0.63, 6.79, 20.63], [-1.32, 4.84, 20.49], [-3.48, 6.68, 20.41]], "relaxed_positions_A": [[-1.4, 10.6, 7.65], [1.37, 2.57, 7.65], [-2.5, 7.86, 7.67], [2.46, 5.3, 7.67], [3.28, 3.29, 7.4], [0.59, 4.48, 7.4], [-0.62, 8.69, 7.41], [4.5, 5.88, 7.41], [-4.53, 7.3, 7.4], [-4.7, 7.16, 9.49], [4.68, 6.03, 9.49], [0.77, 4.71, 9.49], [-0.79, 8.45, 9.5], [6.58, 6.58, 9.57], [-2.79, 7.95, 9.65], [2.76, 5.23, 9.66], [1.23, 2.61, 9.58], [-1.25, 10.57, 9.58], [-1.42, 10.54, 11.67], [1.41, 2.63, 11.67], [-2.56, 8.02, 11.66], [2.55, 5.15, 11.67], [-3.3, 9.88, 11.69], [0.58, 4.58, 11.61], [-0.59, 8.6, 11.61], [4.53, 5.95, 11.63], [-4.54, 7.23, 11.63], [-4.72, 7.31, 13.75], [4.73, 5.95, 13.73], [0.73, 4.76, 13.7], [-0.77, 8.49, 13.71], [-6.56, 6.56, 13.71], [-2.72, 7.84, 13.67], [2.74, 5.28, 13.68], [1.24, 2.69, 13.68], [-1.25, 10.53, 13.69], [-1.46, 10.55, 15.73], [1.39, 2.57, 15.72], [-2.58, 8.04, 15.7], [2.5, 5.24, 15.71], [3.25, 3.32, 15.72], [0.62, 4.53, 15.73], [-0.62, 8.66, 15.8], [4.51, 5.92, 15.83], [-4.53, 7.2, 15.82], [-4.66, 7.31, 17.95], [4.74, 5.91, 18.07], [0.69, 4.66, 18.41], [-0.7, 8.51, 18.11], [-6.53, 6.6, 17.82], [-2.57, 7.81, 17.65], [2.49, 5.43, 17.69], [1.24, 2.64, 17.7], [-1.21, 10.56, 17.69], [-1.4, 4.01, 7.65], [1.37, 9.17, 7.65], [4.1, 7.86, 7.67], [-4.13, 5.3, 7.67], [3.28, 9.88, 7.4], [0.59, 11.07, 7.4], [-0.62, 2.1, 7.41], [-2.09, 5.88, 7.41], [2.06, 7.3, 7.4], [1.89, 7.16, 9.49], [-1.91, 6.03, 9.49], [0.77, 11.3, 9.49], [-0.79, 1.86, 9.5], [-0.01, 6.58, 9.57], [3.8, 7.95, 9.65], [-3.83, 5.23, 9.66], [1.23, 9.2, 9.58], [-1.25, 3.98, 9.58], [-1.42, 3.95, 11.67], [1.41, 9.23, 11.67], [4.03, 8.02, 11.66], [-4.04, 5.15, 11.67], [3.29, 9.88, 11.69], [0.58, 11.17, 11.61], [-0.59, 2.01, 11.61], [-2.06, 5.95, 11.63], [2.05, 7.23, 11.63], [1.85, 7.2, 13.72], [-1.87, 5.85, 13.72], [0.77, 11.27, 13.69], [-0.73, 1.83, 13.73], [-0.04, 6.61, 13.7], [3.85, 7.88, 13.66], [-3.88, 5.33, 13.7], [1.24, 9.22, 13.69], [-1.24, 3.88, 13.68], [-1.36, 4.01, 15.72], [1.44, 9.25, 15.73], [4.06, 7.93, 15.7], [-3.99, 5.12, 15.75], [-3.23, 3.25, 15.75], [0.58, 11.17, 15.75], [-0.62, 2.03, 15.81], [-2.05, 5.95, 15.78], [2.07, 7.27, 15.8], [1.87, 7.33, 18.07], [-1.92, 5.85, 17.98], [0.74, 11.26, 17.82], [-0.67, 1.88, 18.18], [-0.07, 6.56, 17.85], [4.0, 7.75, 17.69], [-3.92, 5.33, 17.74], [1.16, 9.22, 17.72], [-1.1, 3.98, 17.68], [2.1, 2.39, 31.08], [-0.36, 11.19, 30.19], [-2.0, 8.99, 29.89], [2.84, 4.59, 29.63], [0.31, 8.99, 28.32], [-2.15, 9.0, 26.96], [2.66, 4.61, 26.79], [0.85, 2.41, 26.57], [-1.62, 11.2, 25.22], [2.44, 4.59, 23.92], [0.68, 11.2, 23.57], [-1.15, 9.02, 23.51], [-3.59, 9.02, 22.17], [0.38, 11.29, 20.69], [-1.2, 8.97, 20.65], [3.38, 4.61, 20.42], [2.1, 6.79, 31.08], [-0.36, 2.4, 30.19], [4.6, 6.79, 29.89], [2.84, 8.99, 29.63], [-6.28, 6.8, 28.32], [4.44, 6.8, 26.96], [2.66, 9.0, 26.79], [0.85, 6.8, 26.57], [-1.62, 2.41, 25.22], [2.47, 9.02, 23.86], [0.61, 2.42, 23.56], [5.49, 6.79, 23.47], [3.01, 6.77, 22.28], [0.52, 2.56, 20.72], [5.31, 6.95, 20.63], [3.33, 8.89, 20.28], [2.1, 11.18, 31.08], [-0.36, 6.79, 30.19], [-2.0, 4.59, 29.89], [-3.75, 6.79, 29.63], [0.31, 4.6, 28.32], [-2.15, 4.61, 26.96], [-3.93, 6.8, 26.79], [0.85, 11.19, 26.57], [-1.62, 6.8, 25.22], [-4.1, 6.76, 23.85], [0.56, 6.77, 23.52], [-1.26, 4.58, 23.43], [-3.64, 4.52, 21.92], [0.71, 6.92, 20.65], [-1.16, 4.89, 20.59], [-3.25, 6.87, 20.46]], "largest_force_eV_per_A": 0.076}, "run_times": ["structure search with the learned potential PET-MAD and D3 (156 atoms): 397 s on 16 vCPUs (AMD EPYC).", "r²SCAN+rVV10 relaxation of a slab in our DFT code, 5 runs (48 to 156 atoms): 76 to 1,120 s each on 16 vCPUs (AMD EPYC).", "r²SCAN+rVV10 single point of a slab in our DFT code, 5 runs (48 to 156 atoms): 76 to 463 s each on 16 vCPUs (AMD EPYC)."]}